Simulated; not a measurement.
{"formula": "TaCoNiPt", "space_group": "Pmmm", "property": "orbital make-up of the electronic states", "method": {"name": "r²SCAN, with Löwdin's projections of the states", "program": "our DFT code", "known_error": "In our tests on 61 crystals, our DFT code and VASP agreed within 0.05 eV on a centre and 1 point on a share nine times in ten, but another choice of orbitals often changes a share by 10 to 60% of itself, and typically moves a centre by 0.1 eV, or by 0.3 for an early metal's d and 0.7 for a metal's p."}, "notes": ["Our DFT code projects the states on free atoms' orbitals, made orthogonal by Löwdin's method, and our own script averages over energy, so counts and shares are approximate.", "A shell's centre is the mean energy of the middle 80% of its filled states, over all its element's atoms, and its marks are the means around their 10% and 90% points. Its count includes its share of the bonds, so a formally empty shell has one too.", "Energies are from the Fermi level, and states are counted down to −12 eV, or −17 for Ta 5d. A shell may have gaps between its marks, so its centre is a mean and needn't be a level. Weight in a distant band can pull a mark far out, and the centre too.", "Densities of states are of both spins, and are converged to about 5%, except beside narrow peaks and in dips. Those at the Fermi level are averaged over about 0.1 eV, so beside a steep edge they take in its tail.", "The rest of the states lies in shells that aren't named, such as most elements' outer s, or in no orbital, as between the atoms. Most metals' empty p shells aren't projected on, so their neighbours' counts and shares take in part of that weight.", "These states are calculated without spin–orbit coupling, which would split Pt 5d and Ta 5d.", "The remaining notes are on the crystal's structure and ground state.", "r²SCAN puts the magnetic metals Cr, Fe and Co too low in energy beside many of their compounds, so one that has been made can seem unstable, most of all where that element is among its competing phases."], "caution": "The crystal's structure or ground state is in some doubt; see the notes after the results.", "values": {"filled_shells": {"Ta 5d": {"electrons_per_atom": 4.0, "centre_eV": -4.03, "lower_mark_eV": -6.6, "upper_mark_eV": -1.6}, "Co 3d": {"electrons_per_atom": 7.9, "centre_eV": -2.28, "lower_mark_eV": -4.5, "upper_mark_eV": -0.9}, "Ni 3d": {"electrons_per_atom": 8.8, "centre_eV": -2.56, "lower_mark_eV": -4.6, "upper_mark_eV": -1.3}, "Pt 5d": {"electrons_per_atom": 8.9, "centre_eV": -4.95, "lower_mark_eV": -6.6, "upper_mark_eV": -2.1}}, "states_at_the_fermi_level_per_eV_per_atom": 0.18, "mean_states_per_eV_per_atom_in_ranges_from_the_fermi_level": {"−1.5 to 0 eV": 0.7, "−0.3 to 0 eV": 0.15, "0 to 0.3 eV": 0.54, "0 to 1.5 eV": 1.14}, "shares_at_the_fermi_level_percent": {"Ta 5d": 35, "Co 3d": 23, "Ni 3d": 15, "Pt 5d": 10, "the rest": 16}, "states_at_the_fermi_level_per_eV_per_atom_of_its_element": {"Ta 5d": 0.26, "Co 3d": 0.17, "Ni 3d": 0.11, "Pt 5d": 0.073}}, "structure": {"cell": {"a": 3.639, "b": 3.742, "c": 3.877}, "sites": [["Ta", "1a", 0, 0, 0], ["Co", "1f", 0.5, 0.5, 0], ["Ni", "1d", 0.5, 0, 0.5], ["Pt", "1g", 0, 0.5, 0.5]], "relaxed_in": "r²SCAN", "starting_structure": "a calculated one from the Alexandria database"}, "ground_state": {"method": "r²SCAN", "program": "our DFT code", "energy_above_hull_meV_per_atom": 55, "magnetic_order": "antiferromagnetic"}, "notes_on_the_results": {"notes": ["Within 1.5 eV of the Fermi level the density of states, per eV and atom and averaged over about 0.1 eV, is highest (1.47) at the lower end of that range. Within 1.5 eV of the Fermi level it is lowest (0.13) at −0.15 eV.", "The remaining notes are on the crystal's structure and ground state.", "DFT often gives a metal weak moments that the real one lacks, so this one's may not be real."]}, "run_times": {"this_property": ["Our DFT code, r²SCAN single point with density of states (8 atoms, 490 k-points, 2,592-point k-mesh for the density of states, spin-polarised): 64 s on 16 vCPUs (AMD EPYC)."]}}